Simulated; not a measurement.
{"formula": "C5H9GdN2O8", "space_group": "C222_1", "property": "magnetocrystalline anisotropy and orbital moments", "method": {"name": "r²SCAN with spin–orbit coupling, in the projected form, by second variation, and then self-consistently, without the spins' canting", "program": "dft", "known_error": "On insulators of Gd and Eu in our tests, the results that passed our checks missed the measured anisotropy by up to 0.4 meV for each such atom. r²SCAN has no unique form for spins that can tilt. On 60 random magnets with small cells, in the DFT code but with older PAW data and coarser k-meshes, the spin–orbit part in its multicollinear form, which we trust less, differed from the projected form's by a median of 21%, and had the other sign for 6."}, "notes": ["These values belong to the calculated collinear order, which may well not be the real one, and another order would have others.", "A half-filled f shell has next to no orbital moment, so its own anisotropy is small. In our tests on gadolinium and on compounds of it and of europium, the results that passed our checks missed the measured anisotropy by up to 0.4 meV for each such atom in insulators, in r²SCAN, and by up to 1.8 in metals, in PBEsol.", "The anisotropy is for 0 K, and includes the dipolar energy. We haven't tested the orbital moments against measurements.", "The remaining notes are on the crystal's structure and ground state.", "The gap in r²SCAN+rVV10 is typically 20 to 30% too narrow, by our tests.", "r²SCAN+rVV10 can choose the wrong magnetic order, or give one to a crystal that really has none."], "caution": "The crystal's structure or ground state is in some doubt; see the notes after the results.", "structure": {"cell": {"a": 6.665, "b": 18.621, "c": 8.437}, "sites": [["N", "8c", 0.1391, 0.0605, 0.1672], ["H", "4a", 0.7402, 0, 0], ["H", "4b", 0, 0.1516, 0.25], ["H", "4b", 0, 0.8151, 0.25], ["H", "8c", 0.1572, 0.0061, 0.1726], ["H", "8c", 0.1863, 0.2114, 0.4556], ["H", "8c", 0.2352, 0.0909, 0.1013], ["Gd", "4b", 0, 0.3569, 0.25], ["C", "4a", 0.5745, 0, 0], ["C", "4b", 0, 0.0931, 0.25], ["C", "4b", 0, 0.8743, 0.25], ["C", "8c", 0.2264, 0.2574, 0.5321], ["O", "8c", 0.0155, 0.4498, 0.4317], ["O", "8c", 0.1637, 0.0942, 0.7249], ["O", "8c", 0.1764, 0.3188, 0.4859], ["O", "8c", 0.1808, 0.2551, 0.1585]], "relaxed_in": "r²SCAN+rVV10", "starting_structure": "a measured one from the Crystallography Open Database"}, "values": {"anisotropy_constant_MJ_per_m3": 0.055, "anisotropy_energy_meV_per_magnetic_atom": 0.09, "easy_axis": "a", "hard_axis": "c", "direction_is_clear_of_the_known_error": false, "orbital_moments_μB": {"spins along a": {"Gd": 0.014}, "spins along b": {"Gd": 0.014}}}, "ground_state": {"method": "r²SCAN+rVV10", "program": "dft", "energy_above_hull_meV_per_atom": 129, "magnetic_order": "antiferromagnetic", "kind_of_order_is_decided_in_this_method": false}, "notes_on_the_results": {"notes": ["In the calculated order, spins are parallel out to 6.67 Å, and opposed in all of the Gd–Gd pairs at 6.69 Å and in all at 6.80 Å. The real crystal's pattern can be another.", "Spin–orbit coupling is added to the collinear state by second variation, and then self-consistently. In r²SCAN the spin moments within atomic spheres are Gd ±6.87 μB. Without spin–orbit coupling, and on a rough k-mesh, the gap is about 5.0 eV. With the coupling, the narrowest in the self-consistent runs is 4.90 eV.", "The easiest direction comes out as a. Spins along b cost 0.090 meV per magnetic atom more, and along c, the hardest, 0.096. The barrier between the first two is K = 0.055 MJ/m³. K is less than semilocal functionals can miss by for half-filled f shells, so which direction is easier isn't settled.", "In meV per magnetic atom, the energy along b less that along a is made of +0.061 from spin–orbit coupling in second variation, −0.002 from making it self-consistent and +0.031 from the dipolar fields between the atoms (without a sample's shape). Half the change in each element's spin–orbit energy is N +0.000, H +0.000, Gd +0.055, C +0.000, O +0.003. That splits what two elements cause together equally between them, and would add up to the first part if second order were exact.", "Orbital moments are means over a site's atoms, projected on orthogonalised (Löwdin) atomic orbitals, in second variation, and positive where parallel to the atom's spin.", "The dipolar part is summed over the spin density of the run without spin–orbit coupling. It leaves out each atom's field on itself, taking an atom to be all the points that lie nearest to it. With touching spheres as the atoms, it would be +0.033 meV per magnetic atom, in place of +0.031.", "In its projected form, r²SCAN sees the spin density only along the direction that is being tested, so a tilt of the spins away from that direction has no exchange field. Symmetry lets the spins cant when they lie along some of these directions. The projected form leaves out the energy of that canting, which can exceed the whole anisotropy, and reverse its sign. Second variation in the multicollinear form, which includes canting but can also give an ion a false anisotropy, above all one of spin ½, would make the whole energy along b less that along a +0.088 meV per magnetic atom, in place of +0.090.", "The finest k-mesh has 288 points, with a smearing of 0.05 eV. The directions are compared by their free energies at that smearing. The PAW data and the cutoff, of 594 eV, are the defaults of the DFT code.", "The remaining notes are on the crystal's structure and ground state.", "The magnetic order is undecided, since the lowest states are too close to rank with confidence.", "The gap depends on the order: in r²SCAN+rVV10 and on the same k-points, another state, with a net moment of 7.0 μB per formula unit, has a gap that is 0.06 eV narrower."]}, "run_times": {"this_property": ["r²SCAN single point (50 atoms, 36 k-points, spin-polarised): 31 s on 60 vCPUs (Intel Xeon).", "NumPy and SciPy, dipolar sum over the spin density: 25 s on 60 vCPUs (Intel Xeon).", "r²SCAN single point with force-theorem magnetic anisotropy, continued from the converged state, 2 runs (50 atoms, 36 k-points, spin-polarised): 51 s and 4.1 min (288-point k-mesh for the non-self-consistent bands) on 60 vCPUs (Intel Xeon).", "r²SCAN+SOC single point, 3 runs (50 atoms, 288 k-points, non-collinear): 3.9 to 8.2 min each on 60 vCPUs (Intel Xeon), summing to 18 min.", "r²SCAN single point with force-theorem magnetic anisotropy (50 atoms, 36 k-points, 288-point k-mesh for the non-self-consistent bands, spin-polarised): 3.9 min on 60 vCPUs (Intel Xeon).", "Together these used 27 vCPU-hours."]}}